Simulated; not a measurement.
{"formula": "Ag2GeTe3", "space_group": "Cc", "property": "refractive index and optical absorption", "method": {"name": "r²SCAN with spin–orbit coupling, by independent particles, with the shift that would give HSE06's gap without the coupling, and without excitons, local fields or phonons", "program": "dft"}, "notes": ["Optical spectrum by independent particles, in the DFT code with r²SCAN and spin–orbit coupling, on the structure that r²SCAN+rVV10 relaxed, without excitons, local fields or phonons. Each transition is smeared by 0.1 eV, which limits how well an onset is placed.", "The remaining notes are on the crystal's structure and ground state.", "r²SCAN+rVV10 puts Cu's and Ag's filled d levels too high, so such a compound's gap is typically 0.6 to 1.1 eV too narrow, and can close.", "With spin–orbit coupling a gap in r²SCAN+rVV10 is usually too narrow, so it needn't be nearer the real one than the gap without."], "caution": "Some of these results are doubtful; see the notes after them.", "structure": {"cell": {"a": 7.511, "b": 13.495, "c": 7.538, "beta": 106.66}, "sites": [["Ag", "4a", 0, 0.0948, 0], ["Ag", "4a", 0.048, 0.2653, 0.5526], ["Ge", "4a", 0.0453, 0.4183, 0.0455], ["Te", "4a", 0.4252, 0.2384, 0.6688], ["Te", "4a", 0.4015, 0.4154, 0.1215], ["Te", "4a", 0.3971, 0.073, 0.175]], "relaxed_in": "r²SCAN+rVV10", "starting_structure": "a calculated one from the Open Quantum Materials Database"}, "values": {"refractive_index_at_589_nm": null, "onset_of_direct_absorption_at_1_per_μm_eV": null}, "ground_state": {"method": "r²SCAN+rVV10", "program": "dft", "energy_above_hull_meV_per_atom": 13, "magnetic_order": "none"}, "notes_on_the_results": {"notes": ["Since the unshifted direct gap with the coupling is so narrow, none of the figures in these notes is given as a value.", "Every transition is moved up by 0.27 eV, which without the coupling would make the least direct gap 0.50 eV, as in HSE06. The coupling narrows r²SCAN's least direct gap by 0.17 eV, to 0.06 eV, which the shift makes 0.33 eV. The band gap is taken as 0.33 eV too, since the change in r²SCAN's would leave the one in HSE06 at 0.35 eV, above that direct gap.", "Averaged over polarisations, absorption reaches 1 per μm (10⁴ cm⁻¹) at 0.40 eV, which is 0.07 eV above the band gap of 0.33 eV, and 10 per μm at 0.96 eV. At 589 nm (2.10 eV) it is 26 per μm.", "The polarisations' onsets lie close together: their spread, from where one reaches 1 per μm to where all do, is 0.04 eV.", "Up to 7 eV, the mean ε₂ has peaks of 11 at 1.2 eV and 9.9 at 4.5 eV.", "With the ions held, the mean permittivity is 16.05 in the static limit, for a long-wave index of 4.01 and a birefringence of 0.438. At 589 nm the mean refractive index is 2.98 (2.90 at 34° from c, 3.01 at 17° from a and 3.04 along b), with a birefringence of 0.138. That photon's energy lies above the direct gap, so the index there is the real part of a complex one, and can change fast with the wavelength. The mean index doesn't rise from 656 nm to 486, where it is 2.99 and 2.95, so it has no Abbe number.", "Sunlight (AM1.5G) offers 68.5 mA/cm² above the band gap of 0.33 eV, of which a film 500 nm thick on a mirror, with no reflection at its front, absorbs 67.1. With only the radiative loss of a perfect absorber with that gap, the film's efficiency would be 6.1%.", "Without the coupling, by the same functional and shift, absorption would reach 1 per μm at 0.50 eV, which is 0.01 eV above its band gap of 0.49 eV; at 589 nm the absorption would be 27 per μm and the index 3.04; the film's efficiency would be 14.3%.", "The shift exceeds the unshifted direct gap with the coupling, so the strength of the absorption near the edge is uncertain. The coupling could be strong enough here to have inverted the bands, which this crystal's symmetry wouldn't show. If it has, this isn't an ordinary insulator's spectrum. With the coupling the unshifted direct gap is under 0.15 eV. In this sum one k-point at so narrow a gap stands for its whole cell of the mesh, or is missed, so the absorption near the edge and the permittivity can be out several times over.", "The remaining notes are on the crystal's structure and ground state.", "The crystal's relaxation moved far from the starting structure."], "on_the_method": {"known_error": "Our tests don't cover a spectrum that fails its checks."}}, "run_times": {"this_property": ["r²SCAN single point, 2 runs (12 atoms): 17 s (3×3×3 k-mesh) and 43 s (5×5×5 k-mesh) on 4 vCPUs (AMD EPYC).", "r²SCAN single point with band energies (12 atoms, 4×4×4 k-mesh, bands at 95 k-points): 24 s on 16 vCPUs (AMD EPYC).", "r²SCAN single point with band energies, 3 runs (12 atoms, 4×4×4 k-mesh): from 33 s (bands at 15 k-points) to 40 s (bands at 20 k-points) on 4 vCPUs (AMD EPYC), summing to 1.8 min.", "HSE06 single point with band energies, 2 runs (12 atoms, 36 k-points): 72 s (bands at 5 k-points) and 81 s (bands at 4 k-points) on 16 vCPUs (AMD EPYC).", "HSE06 single point (12 atoms, 36 k-points): 2.7 min on 16 vCPUs (AMD EPYC).", "r²SCAN+SOC single point with band energies (12 atoms, 36 k-points, with a search for the band edges over many further k-points): 41 s on 16 vCPUs (AMD EPYC).", "r²SCAN+SOC ground state and band symmetries (12 atoms, 4×4×4 k-mesh): 2.3 min on 16 vCPUs (AMD EPYC).", "r²SCAN+SOC single point with independent-particle optics (12 atoms, 80 k-points, 640-point k-mesh for the optics, 130 empty bands): 75 min on 16 vCPUs (AMD EPYC).", "r²SCAN single point with independent-particle optics (12 atoms, 80 k-points, 640-point k-mesh for the optics, 65 empty bands): 3.6 min on 16 vCPUs (AMD EPYC).", "r²SCAN single point with independent-particle optics (12 atoms, 96 k-points, 65 empty bands): 38 min on 4 vCPUs (AMD EPYC).", "Together these used 26 vCPU-hours."]}}